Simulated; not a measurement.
{"formula": "CsSn2Br5", "space_group": "I4/mcm", "property": "electric field gradients and quadrupole couplings", "method": {"name": "r²SCAN+rVV10", "program": "dft", "known_error": "In our tests on 74 crystals, 83 quadrupole couplings of various elements lay typically 10% from the measured ones, and within 25% four times in five, though small ones can be far off."}, "notes": ["The gradients are for atoms at rest. Vzz is the tensor's principal value of largest size. A coupling is the size of eQVzz/h, for the isotope's tabulated quadrupole moment Q (Stone, IAEA, INDC(NDS)-0833, 2021). A site's number counts its element's sites in the structure's order.", "Spin–orbit coupling is left out, which can move the gradients at and beside Sn. In our tests it moved some heavy elements' by next to nothing, and Bi's in Bi₂Se₃ by over half.", "The remaining notes are on the crystal's structure and ground state.", "The gap of a halide in r²SCAN+rVV10 is typically 25 to 35% too narrow, by our tests."], "structure": {"cell": {"a": 8.443, "c": 15.165}, "sites": [["Cs", "4a", 0, 0, 0.25], ["Sn", "8h", 0.1818, 0.6818, 0], ["Br", "4c", 0, 0, 0], ["Br", "16l", 0.1582, 0.6582, 0.3698]], "relaxed_in": "r²SCAN+rVV10", "starting_structure": "a measured one from the Crystallography Open Database"}, "values": {"sites": {"Cs": {"Vzz_1e21_V_per_m2": 0.67, "asymmetry": 0.0, "isotope": "133Cs", "quadrupole_coupling_size_MHz": 0.056, "highest_NQR_line_MHz": 0.012}, "Sn": {"Vzz_1e21_V_per_m2": 13.3, "asymmetry": 0.66}, "Br1": {"Vzz_1e21_V_per_m2": -20.8, "asymmetry": 0.0, "Vzz_axis": "along c", "isotope": "79Br", "quadrupole_coupling_size_MHz": 156, "highest_NQR_line_MHz": 77.8}, "Br2": {"Vzz_1e21_V_per_m2": 18.7, "asymmetry": 0.07, "Vzz_axis": "towards a neighbouring Sn", "isotope": "79Br", "quadrupole_coupling_size_MHz": 139, "highest_NQR_line_MHz": 69.7}}}, "ground_state": {"method": "r²SCAN+rVV10", "program": "dft", "energy_above_hull_meV_per_atom": 0, "magnetic_order": "none"}, "notes_on_the_results": {"notes": ["By Löwdin's projections, Br1's p orbital along the axis of Vzz holds 1.89 electrons, and the two across it 1.72 each on average; Br2's p orbital along the axis of Vzz holds 1.66 electrons, and the two across it 1.85 each on average. These counts move charge from anions to cations, so they compare only between sites with like neighbours, and to about 0.03 electron. In our tests an imbalance of under 0.2 electron followed the gradient poorly."]}, "run_times": {"this_property": ["r²SCAN+rVV10 single point with electric field gradients (16 atoms, 75 k-points): 25 s on 4 vCPUs (AMD EPYC).", "r²SCAN+rVV10 single point (16 atoms, 75 k-points): 31 s on 4 vCPUs (AMD EPYC).", "Together these used 3.7 vCPU-minutes."]}}